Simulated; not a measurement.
{"formula": "KCdSbSe3", "space_group": "P2_1/m", "property": "orbital make-up of the electronic states", "method": {"name": "r²SCAN+rVV10, with Löwdin's projections of the states", "program": "our DFT code", "known_error": "In our tests on 61 crystals, our DFT code and VASP agreed within 0.05 eV on a centre and 1 point on a share nine times in ten, but another choice of orbitals often changes a share by 10 to 60% of itself, and typically moves a centre by 0.1 eV, or by 0.3 for an early metal's d and 0.7 for a metal's p."}, "notes": ["Our DFT code projects the states on free atoms' orbitals, made orthogonal by Löwdin's method, and our own script averages over energy, so counts and shares are approximate.", "A shell's centre is the mean energy of the middle 80% of its filled states, over all its element's atoms, and its marks are the means around their 10% and 90% points. Its count includes its share of the bonds, so a formally empty shell has one too.", "In our tests against measurement (in arXiv:1505.05245 and arXiv:2007.11150), r²SCAN put the d states of Zn and Cd 1.6 to 3.2 eV too high.", "Energies are from the valence-band top, and states are counted down to −17 eV. A shell may have gaps between its marks, so its centre is a mean and needn't be a level. Weight in a distant band can pull a mark far out, and the centre too.", "The shares of the highest filled and the lowest empty state are means over any states that are degenerate with them. Those within 0.3 eV can differ, since a flatter band nearby can outweigh that state.", "The rest of the states lies in shells that aren't named, such as most elements' outer s, or in no orbital, as between the atoms. Most metals' empty p shells aren't projected on, so their neighbours' counts and shares take in part of that weight.", "These states are calculated without spin–orbit coupling, which would split Sb 5p and Se 4p.", "The remaining notes are on the crystal's structure and ground state.", "The gap in r²SCAN+rVV10 is typically 20 to 30% too narrow, by our tests."], "values": {"filled_shells": {"K 3p": {"electrons_per_atom": 6.0, "centre_eV": -13.52, "lower_mark_eV": -13.6, "upper_mark_eV": -13.3}, "Cd 4d": {"electrons_per_atom": 10.0, "centre_eV": -8.02, "lower_mark_eV": -8.3, "upper_mark_eV": -7.7}, "Sb 5s": {"electrons_per_atom": 1.9, "centre_eV": -7.92, "lower_mark_eV": -12.2, "upper_mark_eV": -0.6}, "Sb 5p": {"electrons_per_atom": 2.4, "centre_eV": null, "lower_mark_eV": null, "upper_mark_eV": -1.8}, "Se 4p": {"electrons_per_atom": 4.8, "centre_eV": -1.91, "lower_mark_eV": -4.6, "upper_mark_eV": -0.5}}, "shares_within_0.3_eV_of_the_valence_band_top_percent": {"Se 4p": 79, "Sb 5s": 13, "Sb 5p": 4, "Cd 4d": 1, "the rest": 3}, "shares_within_0.3_eV_of_the_conduction_band_bottom_percent": {"Sb 5p": 61, "Se 4p": 19, "Sb 5s": 1, "the rest": 20}, "shares_of_the_highest_filled_state_percent": {"Se 4p": 81, "Sb 5s": 13, "Sb 5p": 3, "the rest": 3}, "shares_of_the_lowest_empty_state_percent": {"Sb 5p": 62, "Se 4p": 14, "the rest": 24}}, "structure": {"cell": {"a": 8.964, "b": 4.216, "c": 9.894, "beta": 103.39}, "sites": [["K", "2e", 0.1913, 0.25, 0.236], ["Cd", "2e", 0.0968, 0.25, 0.6116], ["Sb", "2e", 0.6643, 0.25, 0.1241], ["Se", "2e", 0.1222, 0.25, 0.8842], ["Se", "2e", 0.5634, 0.25, 0.8564], ["Se", "2e", 0.7868, 0.25, 0.4906]], "relaxed_in": "r²SCAN+rVV10", "starting_structure": "a calculated one from the Alexandria database"}, "ground_state": {"method": "r²SCAN+rVV10", "program": "our DFT code", "energy_above_hull_meV_per_atom": 36, "magnetic_order": "none"}, "notes_on_the_results": {"notes": ["Part of Sb 5p lies far down, among the s bands, which pull its lower mark down to −10.3 eV, and can pull its centre too, which comes out at −3.76 eV, so neither is given as a value.", "The highest energy at which K 3p holds most of the states is −13.24 eV, with no empty range between that and the next filled states."]}, "run_times": {"this_property": ["Our DFT code, r²SCAN+rVV10 single point with density of states (12 atoms, 54 k-points, 546-point k-mesh for the density of states): 56 s on 16 vCPUs (Intel Xeon)."]}}